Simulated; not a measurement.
{"formula": "K2RuF8", "space_group": "C2/m", "property": "effective masses", "method": {"name": "r²SCAN without spin–orbit coupling or phonons, as the bare bands' conductivity masses, averaged over each edge's carriers at 300 K", "program": "The DFT code and BoltzTraP2 26.3.1"}, "notes": ["A carrier's mass is the harmonic mean over directions.", "The distance to the next band is the least at one k-point, among the states within 0.1 eV of the edge.", "The masses are averaged over magnetic domains.", "The moments are held in their order, which a real crystal may have lost at 300 K. Another order, even of nearly the same energy, can halve or double a heavy mass.", "Values are capped at 50 mₑ. A heavier mass is only rough, and the interpolation's noise can make it far too light.", "The remaining notes are on the crystal's structure and ground state.", "r²SCAN can choose the wrong magnetic order, or give one to a crystal that really has none."], "caution": "Some of these results are doubtful; see the notes after them.", "structure": {"cell": {"a": 10.968, "b": 7.963, "c": 4.898, "beta": 113.78}, "sites": [["K", "4i", 0.3297, 0, 0.6931], ["Ru", "2a", 0, 0, 0], ["F", "4i", 0.1063, 0, 0.7855], ["F", "4i", 0.4301, 0, 0.2941], ["F", "8j", 0.1112, 0.165, 0.2495]], "relaxed_in": "r²SCAN", "starting_structure": "a calculated one from the Alexandria database"}, "values": {"electron_mass_mₑ": "over 50", "electron_masses_by_direction_mₑ": {"at 28° from [101]": "over 50", "along b": "over 50", "at 16° from [10−1]": "over 50"}, "electron_density_of_states_mass_mₑ": 28, "effective_density_of_conduction_states_at_300_K_per_cm3": 3.6e+21, "distance_to_the_next_conduction_band_of_its_spin_eV": 0.09, "hole_mass_mₑ": "over 50", "hole_masses_by_direction_mₑ": {"along b": "over 50", "at 6° from the normal to the bc plane": "over 50", "at 6° from c": "over 50"}, "hole_density_of_states_mass_mₑ": 22, "effective_density_of_valence_states_at_300_K_per_cm3": 2.6e+21, "distance_to_the_next_valence_band_of_its_spin_eV": 0.08}, "ground_state": {"method": "r²SCAN", "program": "dft", "energy_above_hull_meV_per_atom": 31, "magnetic_order": "antiferromagnetic"}, "notes_on_the_results": {"notes": ["Electrons: 230 mₑ at 28° from [101], 510 along b and 4000 at 16° from [10−1], with a harmonic mean of 460. Their density-of-states mass, with all bands and valleys, is 27.6 mₑ. At the edge's own wavevector, the next band of its spin lies 0.11 eV higher. Among the states within 0.1 eV of the edge, that vertical distance falls to about 0.09 eV.", "Holes: 120 mₑ along b, 130 at 6° from the normal to the bc plane and 300 at 6° from c, with a harmonic mean of 160. Their density-of-states mass, with all bands and valleys, is 22.1 mₑ. At the edge's own wavevector, the next band of its spin lies 0.10 eV lower. Among the states within 0.1 eV of the edge, that vertical distance falls to about 0.08 eV.", "The gap of these bands, 2.06 eV, is well under HSE06's, 3.55, so their edges may be other states than the real ones, or have other shapes.", "The magnetic cell is twice as large as the crystal's primitive cell. That folds the bands, so the next band can be the same one, brought from another wavevector.", "The remaining notes are on the crystal's structure and ground state.", "Without a U, the gap in r²SCAN of a compound with moments on an open d shell can be several times too narrow.", "The ground state leaves out spin–orbit coupling, which is strong on Ru, and can change or remove the moments, and with them the order and any gap."], "on_the_method": {"known_error": "We have no test on magnets or on bands as narrow as its electrons' and holes', whose masses depend strongly on the functional, and whose real carriers often hop as small polarons."}}, "run_times": {"this_property": ["r²SCAN single point with band energies, 4 runs (22 atoms, 112 k-points, spin-polarised): from 51 s (bands at 40 k-points) to 2.0 min (bands at 320 k-points) on 16 vCPUs, summing to 4.6 min.", "BoltzTraP2, band interpolation and Boltzmann transport (22 atoms, 18 bands, 82 irreducible k-points): 4 s on 4 vCPUs (AMD EPYC).", "Together these used 74 vCPU-minutes."]}}